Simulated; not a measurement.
{"formula": "BaY2Te4", "space_group": "Pnma", "property": "point defect", "of": {"defect": "interstitial Y"}, "method": {"name": "DD-RSH-CAM supercell at one k-point, with the atoms held where r²SCAN+rVV10 left them after a search in PBEsol, and corrected for its size", "program": "VASP 6.6.1, with our DFT code for the band gap and the permittivities, and pydefect 0.10.1 for the correction"}, "notes": ["Charges from +3 to −1 were calculated, in a supercell of 84 atoms whose images lie 13.4 Å apart. There, at one mean-value k-point, away from Γ, VASP relaxed 15 defect structures with PBEsol, and then, with r²SCAN+rVV10, the best at each charge that the defect held. A relaxation stops, often at its first step in the second functional, once it is predicted to gain under 4 meV more in the first or 8 meV in the second, and that gain is counted. One that runs out of steps may have up to 50 meV left. The size correction (after Kumagai and Oba) uses a static permittivity of 14.2 to 15.8 by axis.", "VASP then ran DD-RSH-CAM on seven of the defect's structures and on the perfect cell, with the atoms held. Those are the states that were stable in r²SCAN or might become so, and the hybrid hasn't tested any other charge. The valence-band top is the perfect cell's highest level, moved by r²SCAN's step from its k-point to the true top, and the gap of 1.6 eV is DD-RSH-CAM's by our DFT code. These values leave out spin–orbit coupling, which narrows the ground state's gap by 0.20 eV. DD-RSH-CAM's share of exact exchange falls from 100% at short range to 13% at long range, which is the inverse of the crystal's electronic permittivity, and is half way between at 0.4 Å.", "Each charge's spin was chosen at a k-point that splits degenerate levels, and in PBEsol unless another came close there, so a higher one may be the true one. Only its likeliest places were calculated, so a lower one may have been missed. Only the nearest neighbours are listed, so longer bonds may be left out.", "The remaining notes are on the crystal's structure and ground state.", "Without spin–orbit coupling, a narrow gap in r²SCAN+rVV10 of a compound of Sb, Te, Hg or Tl can be too wide as well as too narrow.", "With spin–orbit coupling a gap in r²SCAN+rVV10 is usually too narrow, so it needn't be nearer the real one than the gap without."], "caution": "Some of these results are doubtful; see the notes after them.", "structure": {"cell": {"a": 13.708, "b": 4.458, "c": 16.193}, "sites": [["Ba", "4c", 0.2385, 0.25, 0.1695], ["Y", "4c", 0.059, 0.25, 0.3906], ["Y", "4c", 0.0815, 0.25, 0.9036], ["Te", "4c", 0.0914, 0.25, 0.5765], ["Te", "4c", 0.2956, 0.25, 0.8387], ["Te", "4c", 0.3723, 0.25, 0.5292], ["Te", "4c", 0.4726, 0.25, 0.284]], "relaxed_in": "r²SCAN+rVV10", "starting_structure": "a measured one from the Crystallography Open Database"}, "values": {"host_band_gap_eV": 1.59, "stable_charges": [3, 2, 1, 0], "transition_levels": [{"charges": "+3/+2", "above_valence_band_eV": 1.03, "below_conduction_band_eV": 0.56}, {"charges": "+2/+1", "above_valence_band_eV": 1.38, "below_conduction_band_eV": 0.21}, {"charges": "+1/0", "above_valence_band_eV": null, "below_conduction_band_eV": null}]}, "ground_state": {"method": "r²SCAN+rVV10", "program": "our DFT code", "energy_above_hull_meV_per_atom": 0, "magnetic_order": "none"}, "notes_on_the_results": {"notes": ["A carrier is widely spread in the hybrid. In so small a cell its exchange with itself and the size correction then make its level too deep, so that isn't settled.", "As the Fermi level rises through the gap, the defect's charge goes from +3 to +2, then +1, then 0. (+3/+2) lies 1.03 eV above the valence-band top and 0.56 eV below the conduction-band bottom. (+2/+1) lies 1.38 eV above the valence-band top and 0.21 eV below the conduction-band bottom. (+1/0) isn't settled, and came out 1.56 eV above the valence-band top and 0.03 eV below the conduction-band bottom. No negative state was found to be stable in the gap (though the crossing (0/−1) lies only 0.27 eV inside the conduction band).", "Counting from the valence-band top, the study from r²SCAN+rVV10's energies, in HSE06's gap of 1.4 eV, has (+3/+2) at 0.82 eV; (+2/+1) unsettled at 1.19 eV; (+1/0) not settled. That puts (+3/+2) 0.58 eV below HSE06's conduction-band bottom. That study's energy at a charge of +2 isn't plain r²SCAN's, whose self-interaction tends to spread a carrier. The trapped electron's energy is taken from its orbital, as calculated in the same structure without that carrier. Not all of that study's levels are settled.", "At a charge of +3, it has 5 Te at 2.83 to 3.05 Å and 1 Ba at 3.39 Å. At a charge of +2, with one unpaired electron and 70% of the atoms' spin on two Y, it has 5 Te at 2.86 to 3.05 Å and 1 Ba at 3.36 Å. At a charge of +1, with two unpaired electrons and 58% of the atoms' spin on two Y, it has 5 Te at 2.91 to 3.15 Å, 1 Ba at 3.33 Å and 1 Y at 3.52 Å. At a charge of 0, with three unpaired electrons and 34% of the atoms' spin on one Y, it has 5 Te at 2.94 to 3.14 Å, 1 Ba at 3.30 Å and 3 Y at 3.52 to 3.57 Å.", "At a charge of 0 a carrier has a wide orbital, which in so small a cell gains up to 0.17 eV too much by exchange with itself, so it may be bound that much less. With self-interaction taken out, the study in r²SCAN traps an electron 0.58 eV from the conduction-band bottom, at a charge of +2. Methods can differ by half an eV or more on such a carrier, even on one structure.", "The remaining notes are on the crystal's structure and ground state.", "The ground state's band edges weren't searched for again with spin–orbit coupling, so its gap with that may be too wide."], "on_the_method": {"known_error": "This sort of defect wasn't checked systematically, but donors' levels deeper than 0.1 eV were 0.4 eV from measured ones on average, and anion vacancies' 0.2 eV."}}, "run_times": {"this_property": ["Our DFT code, r²SCAN DFPT permittivity and Born charges with their ground state (28 atoms, 24 k-points, further k-points of its own for the field's response): 2.7 min on 16 vCPUs (AMD EPYC).", "Our DFT code, RPA@r²SCAN dielectric matrix at one q-point with its ground state (28 atoms, 2 k-points, 4,128 empty bands, 100 eV screening cutoff): 8.7 min on 16 vCPUs (AMD EPYC).", "Our DFT code, DD-RSH-CAM single point (28 atoms, 6 k-points): 3.1 min on 32 vCPUs (AMD EPYC).", "Our DFT code, DD-RSH-CAM's screened stand-in single point with band energies (28 atoms, 6 k-points, bands at 2 k-points): 2.9 min on 32 vCPUs (AMD EPYC).", "Our DFT code, r²SCAN single point (28 atoms, 12 k-points): 37 s on 4 vCPUs (AMD EPYC).", "Our DFT code, r²SCAN single point (28 atoms, 60 k-points): 29 s on 16 vCPUs (AMD EPYC).", "Our DFT code, r²SCAN single point with band energies, 2 runs (28 atoms, 12 k-points): 16 s (bands at 7 k-points) and 62 s (bands at 76 k-points) on 16 vCPUs (AMD EPYC).", "Our DFT code, HSE06 single point with band energies (28 atoms, 6 k-points, bands at 2 k-points): 6.2 min on 32 vCPUs (Intel Xeon).", "Our DFT code, r²SCAN single point with band energies (28 atoms, 24 k-points, bands at 4 k-points): 62 s on 4 vCPUs (Intel Xeon Platinum 8259CL).", "Our DFT code, r²SCAN DFPT Γ-point phonons, permittivity and Born charges with their ground state (28 atoms, 24 k-points, further k-points of its own for the field's response): 13 s on one H100 GPU.", "pydefect, finite-size charge corrections, 29 runs: 2 to 7 s each on 4 vCPUs (AMD EPYC), summing to 90 s.", "Its runs, timed or not, include those on the perfect crystal, and the semilocal search for the defect's structures."]}}